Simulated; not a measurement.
{"formula": "Sr3Cu2O4F2", "space_group": "I4/mmm", "property": "relaxed structure and formation energy", "method": {"name": "r²SCAN+U (U = 3 eV on Cu)", "program": "dft", "known_error": "On oxides, oxysalts and halides of mono- and divalent Cu in our tests, each left out of the fit of its elements' energies, it missed measured formation enthalpies by 0.02 eV per atom on average. Its competing phases and elements may have used one too. Put on one zero, their energies agreed within 0.13 meV per atom in nine of ten, but about one magnetic run in fifty ended in another state."}, "notes": ["A learned potential took the relaxation's first steps, and DFT finished it. No distortion of lower symmetry was looked for, except any that an order of spins or orbitals brings, so the crystal may be unstable against one.", "The hull is built from a list of measured and predicted phases of these elements, in the same method. Most of those were relaxed by a learned potential and then loosely by DFT, which in a few left the potential's cell as it was.", "The energies of the metals with a U, and of O₂, F₂ and Cl₂, each have a shift that is fitted to measured formation enthalpies.", "A label such as Sr1 counts that element's sites, in the structure's order.", "The formation energy is relative to fcc Sr (ferromagnetic in r²SCAN, unlike the real metal; the moments lower it by about 8 meV per atom), Cu's fitted energy, O₂'s fitted energy and F₂'s fitted energy.", "Our list of phases has no other structure of this formula, so none was compared.", "Its gap is called direct or indirect in the zone of the magnetic cell, which is twice as large as the crystal's primitive cell and folds its bands.", "In our tests on ten oxides and oxychlorides of divalent Cu, the gap in r²SCAN with a U missed measured ones by 0.4 eV on average, and was from 1.0 too narrow to 0.4 too wide.", "r²SCAN+U can choose the wrong magnetic order, or give one to a crystal that really has none."], "caution": "Some of these results are doubtful; see the notes after them.", "structure": {"cell": {"a": 3.884, "c": 20.152}, "sites": [["Sr", "2a", 0, 0, 0], ["Sr", "4e", 0, 0, 0.1686], ["Cu", "4e", 0, 0, 0.4152], ["O", "8g", 0, 0.5, 0.0863], ["F", "4e", 0, 0, 0.2912]], "relaxed_in": "r²SCAN+U (U = 3 eV on Cu)", "before_relaxation": {"source": "a calculated one from the Open Quantum Materials Database", "space_group": "I4/mmm", "cell": {"a": 3.849, "c": 20.279}, "sites": [["Sr", "2a", 0, 0, 0], ["Sr", "4e", 0, 0, 0.169], ["Cu", "4e", 0, 0, 0.4168], ["O", "8g", 0, 0.5, 0.0858], ["F", "4e", 0, 0, 0.2902]]}}, "values": {"formation_energy_eV_per_atom": -2.579, "energy_above_hull_meV_per_atom": 30, "band_gap_eV": 1.04, "gap_is_direct": false, "least_direct_gap_eV": 1.9, "density_g_per_cm3": 5.37, "volume_Å3_per_atom": 13.82, "magnetic_order": "antiferromagnetic", "kind_of_order_is_decided_in_this_method": true, "net_moment_μB_per_formula_unit": 0.0, "dimensions_of_bonding": 3, "is_polar": false, "nearest_neighbours_Å": {"Cu–O": 1.94, "Sr–F": 2.47, "Sr–O": 2.55}, "neighbours": {"Sr1": "8 O at 2.61 Å [distorted SrO₈ cube]", "Sr2": "5 F (1 at 2.47 and 4 at 2.86 Å) and 4 O at 2.55 Å", "Cu": "4 O at 1.94 Å and 1 F at 2.50 Å [CuO₄ square]", "O": "2 Cu at 1.94 Å (178° apart) and 4 Sr (2 at 2.55 and 2 at 2.61 Å)", "F": "5 Sr (1 at 2.47 and 4 at 2.86 Å) and 1 Cu at 2.50 Å"}, "shortest_distances_of_other_pairs_Å": {"Sr–Cu": 3.22, "Sr–Sr": 3.4, "Cu–Cu": 3.42}, "lowest_mixture_of_other_formulas": [{"formula": "SrCuO2", "space_group": "Cmcm", "share_of_atoms": 0.727, "formation_energy_eV_per_atom": -1.993, "structure_is_from": "the Materials Project"}, {"formula": "SrF2", "space_group": "Fm-3m", "share_of_atoms": 0.273, "formation_energy_eV_per_atom": -4.254, "structure_is_from": "the Materials Project"}], "energy_above_that_mixture_meV_per_atom": 30}, "notes_on_the_results": {"notes": ["Occupations of the d shells' natural orbitals, out of 1 for each spin, with U = 3 eV on Cu: Cu, majority 1.00 × 3, 0.98, 0.97 and minority 1.00 × 3, 0.97, 0.45.", "The electrons with a U may settle in several states, and this is the lowest that a search found in this cell."]}, "run_times": {"relaxation_and_ground_state": ["The learned potential PET-MAD, first guess at the structure, which DFT may not use (11 atoms): 13 s on 4 vCPUs (AMD EPYC).", "r²SCAN+U single point, 10 runs: from 9 s (11 atoms, 243 k-points, light settings) to 27 s (22 atoms, 100 k-points, spin-polarised, light settings) on 4 vCPUs (AMD EPYC), summing to 2.8 min.", "r²SCAN+U single point, 6 runs (spin-polarised): from 12 s (22 atoms, 100 k-points, light settings) to 28 s (22 atoms, 128 k-points) on 16 vCPUs (AMD EPYC), summing to 1.8 min.", "r²SCAN+U search for the lowest filling of the orbitals, 2 runs (spin-polarised, light settings): 12 s (22 atoms, 15 k-points) and 45 s (11 atoms, 25 k-points) on 4 vCPUs (AMD EPYC).", "r²SCAN+U relaxation, 2 runs (spin-polarised, 6 steps): 16 s (11 atoms, 256 k-points) and 35 s (22 atoms, 128 k-points) on 16 vCPUs (AMD EPYC).", "r²SCAN+U single point with band energies, 2 runs (22 atoms, 128 k-points, spin-polarised): 57 s (bands at 45 k-points) and 74 s (bands at 18 k-points) on 16 vCPUs (AMD EPYC).", "Together these used 93 vCPU-minutes."]}}